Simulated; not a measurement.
{"formula": "Fr2ZrW3O12", "space_group": "C2", "property": "point defect", "of": {"defect": "O vacancy", "site": ["O", "4c", 0.1275, 0.6922, 0.6924]}, "method": {"name": "r²SCAN supercell at one k-point, searched from several starting structures in PBEsol, corrected for its size, and set against HSE06's band edges", "program": "VASP 6.6.1, with our DFT code for the band edges and the permittivity, and pydefect 0.10.1 for the correction", "known_error": "Seven anion vacancies' levels were 0.6 eV from measured ones on average; formation energies were 0.5 eV off for Schottky and Frenkel pairs, nearly all in halides, and a like calculation of neutral oxygen vacancies was 0.8 eV off."}, "notes": ["In such a compound of W, HSE06's gap may be too wide as well as too narrow, and the levels' depths err with it. The edges' error also passes into the formation energies of charged states, and of those with a shallow or localised carrier.", "The remaining notes are on the crystal's structure and ground state.", "Nearly all the compounds of Fr from which the hull is built are copies of like elements' compounds, so a missing competing phase is likelier than usual.", "In a wide-gap oxide of Ti, V, Nb, Ta, Mo or W, the gap in r²SCAN is typically 0 to 15% below the measured edge of absorption, by our tests."], "caution": "Some of these results are doubtful; see the notes after them.", "values": {"host_band_gap_eV": 4.39, "stable_charges": [2, 1, 0], "further_charges_may_be_stable": true, "transition_levels": [{"charges": "+2/+1", "above_valence_band_eV": 3.51, "below_conduction_band_eV": 0.87, "kind": "electron localised at the defect"}, {"charges": "+1/0", "above_valence_band_eV": null, "below_conduction_band_eV": null}], "formation_energy_with_fermi_level_at_valence_band_top_eV": {"+2": -5.69, "+1": -2.18, "0": null}, "formation_energy_with_fermi_level_in_mid_gap_eV": -1.3, "growth_for_these_energies": {"favours_the_defect": "most", "chemical_potentials_from_elements_at_0_K_eV": {"O": -3.28}, "in_equilibrium_with": ["elemental W", "solid ZrO₂ from the Materials Project", "solid Fr₂WO₄ (structure by analogy)"]}, "opposite_growth": {"chemical_potentials_from_elements_at_0_K_eV": {"O": -1.1}, "in_equilibrium_with": ["O₂ gas at 1000 K and 1 bar"], "adds_to_formation_energy_eV": 2.18}, "unpaired_electrons": {"+2": 0, "+1": 1}, "capture_of_a_carrier": {"charge_before": 1, "captures": "hole", "zero_phonon_line_eV": 3.51, "relaxation_energy_eV": 0.94, "mean_phonon_energy_meV": 81, "huang_rhys_factor": 11.6, "classical_barrier_to_nonradiative_capture_eV": 1.75, "emission_peak_if_radiative_eV": 2.57, "emission_width_at_300_K_eV": 0.68}}, "structure": {"cell": {"a": 12.809, "b": 7.478, "c": 7.409, "beta": 124.93}, "sites": [["Fr", "4c", 0.1274, 0, 0.3775], ["Zr", "2a", 0, 0.5262, 0], ["W", "2b", 0, 0.4798, 0.5], ["W", "4c", 0.247, 0.735, 0.9796], ["O", "4c", 0.0617, 0.5257, 0.3288], ["O", "4c", 0.1214, 0.3238, 0.689], ["O", "4c", 0.1275, 0.6922, 0.6924], ["O", "4c", 0.1316, 0.3288, 0.0577], ["O", "4c", 0.1354, 0.718, 0.0659], ["O", "4c", 0.1901, 0.0125, 0.9399]], "relaxed_in": "r²SCAN", "starting_structure": "a guess, made by putting other elements into another crystal's structure, with its cell estimated from like compounds, by learned potentials and a fit to DFT's volumes"}, "ground_state": {"method": "r²SCAN", "program": "our DFT code", "energy_above_hull_meV_per_atom": 0, "magnetic_order": "none"}, "notes_on_the_results": {"notes": ["Charges from +2 to 0 were calculated, in a supercell of 72 atoms whose images lie 10.5 Å apart. There, at one mean-value k-point, away from Γ, VASP relaxed seven defect structures with PBEsol, and then, with r²SCAN, the best at each charge that the defect held. A relaxation stops, often at its first step in the second functional, once it is predicted to gain under 4 meV more in the first or 8 meV in the second, and that gain is counted. One that runs out of steps may have up to 50 meV left. The size correction (after Kumagai and Oba) uses a static permittivity of 19 to 26 by axis. Of three sites it is on the one that is lowest at a charge of +2, by 0.33 and 0.44 eV in PBEsol. Its other charges were started only there, and on another site its levels may differ. Of the six sites that O has, only three were calculated.", "Aligned by the mean electrostatic potential, HSE06's valence-band top lies 0.71 eV below r²SCAN's, and its conduction-band bottom 0.38 eV above r²SCAN's, whose gap is 3.29 eV with the supercell's settings. These values leave out spin–orbit coupling, which narrows the ground state's gap by 0.05 eV. Unless it is said below, a deep level stays put while those edges move, so its depth changes by that edge's shift.", "At the level (+2/+1) the electron is localised on a single W (one with 6 O neighbours). Its energy is taken from the orbital that it fills, in the distorted cell with that orbital empty, since r²SCAN would spread it out, and moves with the conduction-band bottom from r²SCAN to HSE06. The level (+1/0) isn't given: a further electron may well be held like the one before it, but this method can't show how deeply. It isn't known whether the defect can turn negative.", "At a charge of +2, its 2 nearest W (at first 1.80 to 2.13 Å away) move by 0.2 to 0.6 Å outwards. At a charge of +1 the defect has the localised electron. 57% of its orbital is on one W, with 6% on another W nearby. The first W's 6 bonds to O, of 1.79 to 2.15 Å, change by between −0.03 and +0.10 Å.", "At a charge of +1 the defect can capture a hole from the valence-band top, which frees 3.51 eV. The atoms then move, by 2.9 amu^½ Å in mass-weighted distance, and give 0.94 eV to phonons, so the emission peaks at 2.57 eV. Of that relaxation, 0.43 eV is the correction for the cell's size, mostly for the ions' polarisation beyond it. The motion and its forces are only those within the cell. By the forces that set off that motion, the phonons' mean energy is 81 meV, and so the Huang–Rhys factor is 12. That makes the band 0.65 eV wide at half its height in the cold, and 0.68 eV at 300 K. The two states' parabolas cross 1.7 eV up, which is the classical barrier to capture without light. Any error in HSE06's gap passes into these energies. Stiff modes rule the phonons' mean energy, so the Huang–Rhys factor is a lower bound. The hole is taken from its band's edge, though by this method it first traps itself in this crystal, by 0.79 eV, which would lower the zero-phonon line by as much. In our tests in GaN, this method's emission peaks were 0.15 to 0.9 eV too low.", "These further numbers aren't settled. A state at a charge of 0 isn't counted, since this method can't put a further, loosely held electron on the same footing as the trapped first one. If it is counted, then by r²SCAN's own states, at +2, +1 and 0, without the trapped one, (+1/0) lies 0.31 eV below the conduction-band bottom. A carrier in a wide orbital is counted from its band edge there, and moves with it from r²SCAN to HSE06. The energy of so spread an electron depends on the cell. At its one k-point, the perfect crystal's lowest empty level lies 0.06 eV above the conduction-band bottom.", "By this method an electron also traps itself in the perfect crystal, by 0.53 eV, so no more than the rest of its depth binds it to the defect.", "These numbers aren't settled, and are only for information. With the Fermi level at the valence-band top, the formation energy came out at 2.11 eV or less at a charge of 0. A bound isn't a run's energy, but that of the next charge with a weakly bound carrier added.", "O₂ is taken as no richer than at 1000 K and 1 bar, and all else is at 0 K. With the Fermi level less than 2.84 eV above the valence-band top its energy is below zero, so it would form until it had pushed the Fermi level back."]}, "run_times": {"this_property": ["Our DFT code, r²SCAN single point (18 atoms, 3×3×3 k-mesh): 34 s on 4 vCPUs (Intel Xeon).", "Our DFT code, HSE06 single point with band energies (18 atoms, 16 k-points, bands at 2 k-points): 1.7 min on 16 vCPUs (Intel Xeon).", "Our DFT code, r²SCAN single point with band energies (18 atoms, 4×4×4 k-mesh, bands at 4 k-points): 93 s on 4 vCPUs (Intel Xeon).", "Our DFT code, r²SCAN DFPT Γ-point phonons, permittivity and Born charges with their ground state (18 atoms, 3×3×3 k-mesh, 4×4×4 k-mesh for the field's response in a reduced basis): 8.2 min on 16 vCPUs (AMD EPYC).", "pydefect, finite-size charge corrections, 10 runs: 2 to 4 s each on 4 vCPUs, summing to 23 s.", "Its runs, timed or not, include those on the perfect crystal, and any on an element, but not those behind its hull of competing phases."]}}